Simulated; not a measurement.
{"formula": "CaYGa3O7", "space_group": "Cmm2", "property": "piezoelectric response", "method": {"name": "r²SCAN, from the Berry phases and stresses of strained cells, the Born charges and the vibrations at Γ, at 0 K", "program": "dft", "known_error": "In our tests of r²SCAN on three crystals like wurtzite, d₃₃ was 2 to 20% from the measured one, and a soft crystal's coefficients, or those whose electrons' and atoms' parts largely cancel, can be much further off."}, "notes": ["The remaining notes are on the crystal's structure and ground state.", "The gap in r²SCAN is typically 20 to 30% too narrow, by our tests."], "structure": {"cell": {"a": 11.045, "b": 11.114, "c": 5.171}, "sites": [["Ca", "4e", 0, 0.1597, 0], ["Y", "4d", 0.34, 0, 0.0342], ["Ga", "4c", 0.25, 0.25, 0.5185], ["Ga", "4d", 0.1468, 0, 0.4797], ["Ga", "4e", 0, 0.3559, 0.5549], ["O", "2a", 0, 0, 0.3177], ["O", "2b", 0, 0.5, 0.7343], ["O", "4d", 0.1522, 0, 0.8262], ["O", "4e", 0, 0.3708, 0.2077], ["O", "8f", 0.1248, 0.2853, 0.734], ["O", "8f", 0.2253, 0.1222, 0.3011]], "relaxed_in": "r²SCAN", "starting_structure": "a calculated one from the Materials Project"}, "values": {"largest_longitudinal_e_C_per_m2": null, "largest_longitudinal_d_pC_per_N": null, "largest_shear_d_pC_per_N": null, "size_of_hydrostatic_d_pC_per_N": null, "largest_longitudinal_g_mV_m_per_N": null, "largest_thickness_coupling_k2_percent": null, "largest_shear_thickness_coupling_k2_percent": null, "largest_clamped_film_e31f_C_per_m2": null, "largest_harvesting_figure_GPa": null, "e_C_per_m2": null, "d_pC_per_N": null}, "ground_state": {"method": "r²SCAN", "program": "dft", "energy_above_hull_meV_per_atom": 57, "magnetic_order": "none"}, "notes_on_the_results": {"notes": ["No reliable coefficients were found. A vibration at Γ is imaginary, at 72i cm⁻¹, so in r²SCAN the crystal would distort, unless zero-point motion or heat holds it. The response to a strain is given only at a minimum. That vibration's kinetic energy is 48% O, 27% Y and 25% Ca. Moving the atoms along the vibration at 72i cm⁻¹ would lower the space group to P2."]}, "run_times": {"this_property": ["r²SCAN DFPT Γ-point phonons, permittivity and Born charges with their ground state (24 atoms, 24 k-points, further k-points of its own for the field's response): 2.4 min on 16 vCPUs (Intel Xeon)."]}}